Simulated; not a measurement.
{"formula": "Ba9Sc2Si6O24", "space_group": "R-3", "property": "effective masses", "method": {"name": "r²SCAN without spin–orbit coupling or phonons, as the bare bands' conductivity masses, averaged over each edge's carriers at 300 K", "program": "The DFT code and BoltzTraP2 26.3.1", "known_error": "We have no test on bands as narrow as its holes', whose masses depend strongly on the functional, and whose real carriers often hop as small polarons, while in our tests the electrons' masses of 12 semiconductors were 8% off HSE06's."}, "notes": ["A carrier's mass is the harmonic mean over directions.", "The distance to the next band is the least at one k-point, among the states within 0.1 eV of the edge.", "A density-of-states mass gives the effective density of states at 300 K, and can lie under the conductivity mass where a band isn't parabolic.", "Coordinates of k are in the reciprocal axes of the conventional cell.", "The remaining notes are on the crystal's structure and ground state.", "The gap in r²SCAN is typically 20 to 30% too narrow, by our tests."], "structure": {"cell": {"a": 9.882, "c": 21.979}, "sites": [["Ba", "3a", 0, 0, 0], ["Ba", "6c", 0, 0, 0.3364], ["Ba", "18f", 0.0043, 0.3103, 0.5579], ["Sc", "6c", 0, 0, 0.1646], ["Si", "18f", 0.0054, 0.359, 0.4095], ["O", "18f", 0.0046, 0.1986, 0.4263], ["O", "18f", 0.0094, 0.1774, 0.7812], ["O", "18f", 0.01, 0.8334, 0.8944], ["O", "18f", 0.0244, 0.41, 0.3394]], "relaxed_in": "r²SCAN", "starting_structure": "a calculated one from the Materials Project"}, "values": {"electron_mass_mₑ": 2.9, "electron_masses_by_direction_mₑ": {"in the ab plane": 2.7, "along c": 3.6}, "electron_density_of_states_mass_mₑ": 2.1, "effective_density_of_conduction_states_at_300_K_per_cm3": 7.6e+19, "conduction_bottom_at": "Γ", "distance_to_the_next_conduction_band_eV": 0.02, "hole_mass_mₑ": 9.2, "hole_masses_by_direction_mₑ": {"in the ab plane": 10, "along c": 7.5}, "hole_density_of_states_mass_mₑ": 13, "effective_density_of_valence_states_at_300_K_per_cm3": 1.2e+21, "valence_top_at": "zone-boundary point k = (0, 0.5, 1)", "distance_to_the_next_valence_band_eV": 0.0}, "ground_state": {"method": "r²SCAN", "program": "dft", "energy_above_hull_meV_per_atom": 0, "magnetic_order": "none"}, "run_times": {"this_property": ["r²SCAN single point with band energies, 6 runs (41 atoms, 3×3×3 k-mesh): from 8 s (bands at 1 k-point) to 1.8 min (bands at 320 k-points) on 16 vCPUs (AMD EPYC), summing to 5.0 min.", "BoltzTraP2, band interpolation and Boltzmann transport (41 atoms, 17 bands, 188 irreducible k-points): 7 s on 4 vCPUs (AMD EPYC).", "Together these used 80 vCPU-minutes."]}}